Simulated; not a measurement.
{"kind": "the pinning of a ferroelectric domain wall by a point defect", "material": "Hf₀.₅Zr₀.₅O₂ (ordered, in planes that alternate along c)", "phase": "the polar orthorhombic phase (Pca2₁), with its long axis a, its polar and spacer layers of oxygen stacked along b, and its polar axis c. Its non-polar parent is taken as the cubic fluorite", "condition": "on its own relaxed lattice", "wall": "180° wall on (010), with the tetragonal pattern reversed and the polar layers in register, which is locally Pbca", "domains": "B is A under the operation (a,b,−c) about a cation's site of the cubic fluorite. The tetragonal pattern is the oxygen columns' alternating shift along a.", "route": "As the wall moves, the threefold oxygens pass through the cations' plane, into the next tetrahedron along c. A layer that is half switched shears towards the monoclinic phase, and isn't counted as a form of this wall.", "defect": "Cr in place of Hf, with a charge of −1", "site": "at (0, 0, 0) of the non-polar parent's cell", "method": "Plane-wave PAW DFT at 0 K, with no applied field and no zero-point energy, in our DFT code, whose builds are named with the runs below. The main method is r²SCAN+rVV10, on whose forces the structures were relaxed. The periodic cell has 168 sites and two walls, and is 35 Å long. Its vectors are held at the clean cell's, midway through a step. The defect repeats every 7.3 Å along the wall, one to 53 Å², and every energy is for that area. A uniform background balances its charge, with no correction. Its images make a charged sheet, whose field can attract a wall that is more polarisable than a domain. One wall was put at 4 places, 5.0 Å apart. At each, the defect began on its own site, wherever the switching had carried that, and its diffusion wasn't searched. Deep in a domain the defect lies 11.3 Å or more from either wall. Each time DFT relaxed it, the learned potential PET-MAD then relaxed 11 shaken copies, and DFT tried the lowest other forms that it found, and those from the wall's other places, if any. PET-MAD also relaxed up to 8 starts each time with one nearby oxygen moved by about 1 Å. DFT tried up to three low forms from those, and any like forms from the other places, short of a hop, which lowered none of the structures. A wall's stated distance leaves out any slide or lean of under a fifth of a step. At its lowest place, the host's moves and any empty site count from a clean cell whose wall lies only about there, which can shift them by 0.1 Å or more. A climbing elastic band joins each place to the next. It began on the clean wall's path, and on another too where PET-MAD found a lower one from other orders of the moving rows. The values in r²SCAN, PBEsol, LDA and HSE06 are single points on the main method's structures, stretched to each one's own lattice, which tend to agree better than separate relaxations would. Our DFT code's energies are on a shifted 2×2×1 k-mesh, at a cutoff of 540 eV (510 in HSE06). Its search for lower electronic states was on for each of those points, and the defect's were spin-polarised.", "numerical_checks": "For 55 cases in AlN, GaN and ZnO, a cell of 1.5 or 2 times the area, with longer columns, changed 54 bindings by 0.012 eV on average (7% of their mean size, and 0.15 eV at most, though some under 0.04 eV rose by half or more), and one by 0.22 eV, or 46% (GaN's N vacancy with a charge of +3, which took another form in the wider cell). But the barrier through the defect, less the clean wall's, fell in 46 of the 47 that have one, on average by about 100% of its mean size, and in nine enough to change its sign. For three defects in PbTiO₃, at 2.25 times the area, those two changes were 27% and 87%. For six at HfO₂'s Pbca wall, at twice the area, they were 7% and 104%, and for a charged vacancy the second changed sign. At another of HfO₂'s (010) walls three bindings fell by 8 to 38%, most for a charged vacancy that had held the wall partway through a step. So barriers, and such bindings, hold only for the cell that is named. Other walls of fluorites, and the niobates, hadn't been compared so. In 16 cases VASP's bindings on the same structures differed by 4% on average. Three times as many shaken copies changed none of 15 defects in AlN, HfO₂ and PbTiO₃ by over 1 meV, but shakes can miss a lower form altogether. Only fluorites can have had such starts, and the method says if they did. ", "series": ["The 180° wall on (010), with the tetragonal pattern reversed and the polar layers in register, which is locally Pbca, moving so that the threefold oxygens pass through the cations' plane, into the next tetrahedron along c, in Hf₀.₅Zr₀.₅O₂ (ordered, in planes that alternate along c), on its own relaxed lattice, with a defect at (0, 0, 0) of the non-polar parent's cell, in a supercell of 168 sites, changing the defect", "The 180° wall on (010), with the tetragonal pattern reversed and the polar layers in register, which is locally Pbca, moving so that the threefold oxygens pass through the cations' plane, into the next tetrahedron along c, with Cr in place of a cation, with a charge of −1, at (0, 0, 0) of the non-polar parent's cell, in a supercell of 168 sites, changing the crystal"], "lab_check": "No measured wall energy, barrier or binding energy was found for HfO₂ or ZrO₂, so these values are unchecked. Of the first twelve 180° walls calculated in Hf₀.₅Zr₀.₅O₂, the main method's lowest is the one that is locally Pbca, which is the one that has been imaged (PMC8814215). That is a weak test, since earlier calculations agree. A preprint's line scans find more La at two of HfO₂'s walls than in the domains (arXiv:2603.15041), and our mark, set beforehand, was that La paired with a vacancy binds by over 0.05 eV at more than half of the walls. It does so at four of the six that were calculated, one of them by only 0.07 eV, and the other two give no binding, since the vacancy hops. That too is weak, as it tests only a sign, and our rule for telling a hop was settled after those runs.", "frame": "The wall lies in the xy plane, with the domain A above it and B below, and a step moves it upwards, so that B grows. From the non-polar parent, A's cations are shifted against its anions towards +x, and B's towards −x, and at a 90° wall both towards +z as well. A row is a line of atoms along x.", "meanings": "The binding energy is how far the lowest of the wall's places lies below the defect deep in the domain that it prefers. It's about zero or negative for a defect that repels the wall. The highest climb is the largest rise from any place to a later one as the wall passes, where steps beyond those calculated are taken to have the clean barrier.", "binding_energy_eV": {"r²SCAN+rVV10": 0.011, "r²SCAN": 0.013, "PBEsol": 0.011, "LDA": 0.01, "HSE06": 0.013}, "energy_deep_in_B_less_that_deep_in_A_eV": {"r²SCAN+rVV10": 0.001, "r²SCAN": 0.0, "PBEsol": 0.0, "LDA": 0.001, "HSE06": 0.0}, "clean_wall's_barrier_eV": {"r²SCAN+rVV10": 0.743, "r²SCAN": 0.774, "PBEsol": 0.729, "LDA": 0.766, "HSE06": 0.849}, "barrier_of_the_step_through_the_defect_upwards_and_downwards_eV": {"r²SCAN+rVV10": [0.916, 0.782], "r²SCAN": [0.911, 0.763], "PBEsol": [0.782, 0.646], "LDA": [0.812, 0.689], "HSE06": [0.908, 0.753]}, "highest_climb_to_pass_the_defect_upwards_and_downwards_eV": {"r²SCAN+rVV10": [0.916, 0.906], "r²SCAN": [0.943, 0.93], "PBEsol": [0.883, 0.872], "LDA": [0.903, 0.893], "HSE06": [1.028, 1.015]}, "agreement": "Every method puts the defect's binding energy to the wall within 0.02 of zero. The methods disagree on the sign of the barrier of the step through the defect, as the mean of its two directions, less the clean wall's, and span 118% of the largest value. The methods agree on the sign of the highest climb to pass the defect, in the harder direction, less the clean wall's barrier, and span 24% of the largest value.", "as_the_wall_passes": {"states": ["defect deep in A", "wall 8.8 Å below the defect", "top of band 1", "wall 3.8 Å below the defect", "top of band 2", "wall 1.2 Å above the defect", "top of band 3", "wall 6.3 Å above the defect", "defect deep in B"], "energies_eV": {"r²SCAN+rVV10": [0.0, -0.002, 0.794, -0.011, 0.905, 0.122, 0.883, -0.001, 0.001], "r²SCAN": [0.0, -0.003, 0.828, -0.013, 0.899, 0.135, 0.93, 0.002, 0.0], "PBEsol": [0.0, -0.003, 0.783, -0.011, 0.771, 0.125, 0.872, 0.001, 0.0], "LDA": [0.0, -0.003, 0.82, -0.01, 0.802, 0.113, 0.893, 0.0, 0.001], "HSE06": [0.0, -0.003, 0.909, -0.013, 0.895, 0.142, 1.015, 0.002, 0.0]}}, "in_r²SCAN+rVV10": {"clean_wall_energy_mJ_per_m2": -31, "single_domain": {"lattice_Å": {"a": 5.251, "b": 5.039, "c": 5.063}, "change_of_polarisation_as_the_wall_passes_by_Berry_phases_µC_per_cm2": 134.4}, "deep_in_A": {"Cr in place of Hf": {"distances_to_the_nearest_counter_ions_Å": [1.93, 2.0, 2.0, 2.05, 2.07, 2.32, 2.66, 3.3], "Bader_charge": 1.88, "moment_µB": 2.74}, "furthest_move_of_a_host_atom": "O, by 0.19 Å"}, "deep_in_B": {"Cr in place of Hf": {"distances_to_the_nearest_counter_ions_Å": [1.93, 2.0, 2.0, 2.05, 2.07, 2.31, 2.66, 3.31], "Bader_charge": 1.88, "moment_µB": 2.74}, "furthest_move_of_a_host_atom": "O, by 0.19 Å"}, "at_the_lowest_of_the_wall's_places": {"Cr in place of Hf": {"distances_to_the_nearest_counter_ions_Å": [1.93, 1.99, 2.01, 2.04, 2.07, 2.34, 2.67, 3.33], "Bader_charge": 1.88, "moment_µB": 2.75}, "furthest_move_of_a_host_atom": "O, by 0.18 Å"}}, "from_the_last_filled_level_to_the_first_empty_one_on_the_k-mesh_deep_in_A_deep_in_B_and_at_the_lowest_place_eV": {"about": "The charged sheet bends the bands across this cell, which can narrow these by 1 eV or more, and in a squat cell its images can widen them. So they're neither the crystal's gap nor a lone defect's level.", "r²SCAN+rVV10": [2.84, 2.84, 2.84], "HSE06": [4.68, 4.68, 4.7], "with_the_walls_and_no_defect": {"r²SCAN+rVV10": 4.6, "HSE06": 5.72}}, "structure_in_r²SCAN+rVV10": {"about": "The atoms within 3.9 Å of the defect at the lowest of the wall's places, in Å from it.", "atoms": ["Cr 0.000 0.000 0.000", "O -1.700 0.322 -0.861", "O 0.814 1.604 -0.856", "O 0.813 -0.976 -1.559", "O -0.995 1.066 1.431", "O -0.956 -1.536 1.008", "O 1.520 0.944 1.501", "O 1.586 -1.799 1.171", "Zr -2.303 2.160 0.122", "Zr -2.227 -0.498 2.385", "O -1.715 -2.313 -1.673", "Hf 0.275 2.464 2.405", "Zr 2.748 2.105 0.119", "Zr -2.341 -0.494 -2.589", "O 3.442 0.333 -0.845", "Hf 0.189 2.490 -2.562", "Hf 0.261 -2.765 2.396", "Zr 2.745 -0.486 2.389", "Hf 0.188 -2.720 -2.524", "Zr 2.689 -0.472 -2.526", "O 0.933 -1.039 3.464", "O -1.686 2.961 -1.653", "O -1.041 0.954 -3.531", "O 0.869 -3.629 -0.858"]}, "run_times": ["r²SCAN+rVV10 relaxation of the unit cell in our DFT code, with starts or steps proposed by the learned potential PET-MAD, and its Berry phases (12 atoms): 55 s on 8 vCPUs (AMD EPYC).", "r²SCAN+rVV10 relaxations and elastic bands of a clean wall in our DFT code, with starts or steps proposed by the learned potential PET-MAD (84 atoms): 2,424 s on 8 vCPUs (AMD EPYC).", "r²SCAN+rVV10 single points in our DFT code, with a search for lower electronic states (84 atoms): 437 s on 8 vCPUs (AMD EPYC).", "r²SCAN+rVV10 relaxations and elastic bands of the clean wall in the defect's cell, in our DFT code, with starts or steps proposed by the learned potential PET-MAD (168 atoms): 4,238 s on 32 vCPUs (AMD EPYC).", "r²SCAN+rVV10 relaxations of the defect with the wall at one place, in our DFT code, with starts or steps proposed by the learned potential PET-MAD, 6 runs (168 atoms): 190 to 841 s each on 32 vCPUs (Intel Xeon).", "r²SCAN+rVV10 relaxations in our DFT code, where the defect's forms at the wall's places differed, from each other's: 8 s on 32 vCPUs (Intel Xeon).", "a search by the learned potential PET-MAD for forms of the defect with one anion moved far, and r²SCAN+rVV10 relaxations in our DFT code of any low ones, 6 runs (168 atoms): 60 to 460 s each on 32 vCPUs (AMD EPYC, Intel Xeon).", "r²SCAN+rVV10 elastic bands of one step of the wall, in our DFT code, with starts or steps proposed by the learned potential PET-MAD, 3 runs (168 atoms): 2,117 to 3,587 s each on 32 vCPUs (Intel Xeon).", "r²SCAN+rVV10 single points in our DFT code, with a search for lower electronic states, 2 runs (168 atoms): 663 to 4,307 s each on 32 vCPUs (AMD EPYC 9755, Intel Xeon).", "r²SCAN relaxation of the unit cell in our DFT code, with starts or steps proposed by the learned potential PET-MAD, and its Berry phases (12 atoms): 61 s on 8 vCPUs (AMD EPYC).", "r²SCAN single points in our DFT code, with a search for lower electronic states, 2 runs (168 atoms): 462 to 3,573 s each on 32 vCPUs (AMD EPYC, Intel Xeon).", "PBEsol relaxation of the unit cell in our DFT code, with starts or steps proposed by the learned potential PET-MAD, and its Berry phases (12 atoms): 62 s on 8 vCPUs (AMD EPYC).", "PBEsol single points in our DFT code, with a search for lower electronic states, 2 runs (168 atoms): 166 to 3,288 s each on 32 vCPUs (AMD EPYC 9755, Intel Xeon).", "LDA relaxation of the unit cell in our DFT code, with starts or steps proposed by the learned potential PET-MAD, and its Berry phases (12 atoms): 55 s on 8 vCPUs (AMD EPYC).", "LDA single points in our DFT code, with a search for lower electronic states, 2 runs (168 atoms): 110 to 1,380 s each on 32 vCPUs (AMD EPYC, AMD EPYC 9755).", "HSE06 relaxation of the unit cell in our DFT code, with starts or steps proposed by the learned potential PET-MAD (12 atoms): 60 s on 8 vCPUs (AMD EPYC).", "HSE06 single points in our DFT code, with a search for lower electronic states (168 atoms): 3,294 s on 60 vCPUs (Intel Xeon).", "HSE06 single points in our DFT code, with a search for lower electronic states (168 atoms): 475 s on one H100."]}